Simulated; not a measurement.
{"formula": "Ni25Si9", "space_group": "P-3", "property": "electric field gradients and quadrupole couplings", "method": {"name": "r²SCAN", "program": "our DFT code", "known_error": "In our tests on 74 crystals, 83 quadrupole couplings of various elements lay typically 10% from the measured ones, and within 25% four times in five, though small ones can be far off."}, "notes": ["The gradients are for atoms at rest. Vzz is the tensor's principal value of largest size. A coupling is the size of eQVzz/h, for the isotope's tabulated quadrupole moment Q (Stone, IAEA, INDC(NDS)-0833, 2021). A site's number counts its element's sites in the structure's order."], "caution": "Some of these results are doubtful; see the notes after them.", "structure": {"cell": {"a": 6.621, "c": 9.528}, "sites": [["Ni", "1a", 0, 0, 0], ["Ni", "2c", 0, 0, 0.2553], ["Ni", "2d", "1/3", "2/3", 0.1102], ["Ni", "2d", "1/3", "2/3", 0.7365], ["Ni", "6g", 0.0449, 0.3429, 0.5747], ["Ni", "6g", 0.0657, 0.6863, 0.9328], ["Ni", "6g", 0.0718, 0.4, 0.3119], ["Si", "1b", 0, 0, 0.5], ["Si", "2d", "1/3", "2/3", 0.4752], ["Si", "6g", 0.0078, 0.6711, 0.1775]], "relaxed_in": "r²SCAN", "starting_structure": "a calculated one from the Materials Project"}, "values": {"sites": {"Ni1": {"Vzz_1e21_V_per_m2": -1.29, "asymmetry": 0.0, "Vzz_axis": "along c (towards a neighbouring Ni)", "isotope": "61Ni", "quadrupole_coupling_size_MHz": 5.07, "highest_NQR_line_MHz": 2.54}, "Ni2": {"Vzz_1e21_V_per_m2": -0.94, "asymmetry": 0.0, "Vzz_axis": "along c (along its bonds to Ni and Si)", "isotope": "61Ni", "quadrupole_coupling_size_MHz": 3.67, "highest_NQR_line_MHz": 1.84}, "Ni3": {"Vzz_1e21_V_per_m2": -0.86, "asymmetry": 0.0, "Vzz_axis": "along c", "isotope": "61Ni", "quadrupole_coupling_size_MHz": 3.39, "highest_NQR_line_MHz": 1.69}, "Ni4": {"Vzz_1e21_V_per_m2": 1.1, "asymmetry": 0.0, "Vzz_axis": "along c (towards a neighbouring Si)", "isotope": "61Ni", "quadrupole_coupling_size_MHz": 4.32, "highest_NQR_line_MHz": 2.16}, "Ni5": {"Vzz_1e21_V_per_m2": 0.99, "asymmetry": 0.82, "Vzz_axis": "at 78° to its shortest bond (to Si)", "isotope": "61Ni", "quadrupole_coupling_size_MHz": 3.88, "highest_NQR_line_MHz": 2.15}, "Ni6": {"Vzz_1e21_V_per_m2": -0.78, "asymmetry": 0.6, "Vzz_axis": "at 82° to its shortest bond (to Si)", "isotope": "61Ni", "quadrupole_coupling_size_MHz": 3.07, "highest_NQR_line_MHz": 1.62}, "Ni7": {"Vzz_1e21_V_per_m2": 2.09, "asymmetry": 0.6, "Vzz_axis": "at right angles to c", "isotope": "61Ni", "quadrupole_coupling_size_MHz": 8.19, "highest_NQR_line_MHz": 4.33}, "Si1": {"Vzz_1e21_V_per_m2": 1.65, "asymmetry": 0.0}, "Si2": {"Vzz_1e21_V_per_m2": 1.48, "asymmetry": 0.0}, "Si3": {"Vzz_1e21_V_per_m2": 1.62, "asymmetry": 0.35}}}, "ground_state": {"method": "r²SCAN", "program": "our DFT code", "energy_above_hull_meV_per_atom": 12, "magnetic_order": "none"}, "notes_on_the_results": {"notes": ["By Löwdin's projections, Ni1's d orbitals hold 8.89 electrons, and dxy + dx²−y² − (dxz + dyz)/2 − dz² is −0.07, with z along the axis of Vzz; Ni4's d orbitals hold 8.90 electrons, and dxy + dx²−y² − (dxz + dyz)/2 − dz² is −0.01, with z along the axis of Vzz; Ni7's d orbitals hold 8.91 electrons, and dxy + dx²−y² − (dxz + dyz)/2 − dz² is −0.03, with z along the axis of Vzz. These counts move charge from anions to cations, so they compare only between sites with like neighbours, and to about 0.03 electron. A positive imbalance makes Vzz more positive, but uneven p orbitals, which aren't counted, often outweigh it.", "The gradient at Ni1, Ni2, Ni3, Ni4, Ni5, Ni6 and Ni7 is less sure than the known error says. In our repeats of gradients over 0.3 × 10²¹ V/m² that passed our other checks, our DFT code's and VASP's sizes differed by over a quarter at 17 of 48 sites of Ni and 12 of 44 of Ir, against 4% of all others.", "At Si1, Si2 and Si3, a coarser mesh of k-points may change the gradient by up to a quarter, or by 0.04 × 10²¹ V/m² where it is small.", "Where the asymmetry is near 1, Vzz's sign and axis say little."]}, "run_times": {"this_property": ["Our DFT code, r²SCAN single point with electric field gradients, 2 runs (34 atoms): 42 s (192 k-points) and 64 s (294 k-points) on 16 vCPUs (AMD EPYC).", "Our DFT code, r²SCAN single point (34 atoms, 288 k-points): 64 s on 16 vCPUs (AMD EPYC).", "Together these used 45 vCPU-minutes."]}}